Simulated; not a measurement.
{"formula": "Pd5AuBi4", "space_group": "I4", "property": "relaxed structure and formation energy", "method": {"name": "r²SCAN", "program": "dft", "known_error": "On compounds other than oxides and halides in our tests, it missed measured formation enthalpies by 0.06 eV per atom and volumes by 1.6% on average. Its competing phases and elements may have used any of our builds. Put on one zero, their energies agreed within 0.13 meV per atom in nine of ten, but about one magnetic run in fifty ended in another state."}, "notes": ["A learned potential took the relaxation's first steps, and DFT finished it. No distortion of lower symmetry was looked for, except any that an order of spins or orbitals brings, so the crystal may be unstable against one.", "The values with spin–orbit coupling rest on a further run, with no atom moved. All the others leave it out. In our tests on four compounds of Pb, formation energies lay 0.12 eV per atom below measured enthalpies on average without the coupling, and 0.03 below with it.", "The hull is built from a list of measured and predicted phases of these elements, in the same method. Most of those were relaxed by a learned potential and then loosely by DFT, which in a few left the potential's cell as it was.", "In our tests the cohesive energies of 22 transition metals missed by 0.4 eV per atom on average, and a compound carries its elements' errors in proportion.", "Without spin–orbit coupling, which lowers free atoms of Tl, Pb, Bi and Po, the cohesive energy is too high.", "The states at the Fermi level are averaged over about 0.1 eV.", "A label such as Pd1 counts that element's sites, in the structure's order.", "The formation energy is relative to fcc Pd (ferromagnetic in r²SCAN, unlike the real metal; the moments lower that metal by about 10 meV per Pd atom), fcc Au and rhombohedral Bi.", "Our list of phases has no other structure of this formula, so none was compared."], "caution": "Some of these results are doubtful; see the notes after them.", "structure": {"cell": {"a": 8.548, "c": 5.729}, "sites": [["Pd", "2a", 0, 0, 0], ["Pd", "8c", 0.0924, 0.2564, 0.7342], ["Au", "2a", 0, 0, 0.4862], ["Bi", "8c", 0.0717, 0.304, 0.2257]], "relaxed_in": "r²SCAN", "before_relaxation": {"source": "a calculated one from the Alexandria database", "space_group": "I4", "cell": {"a": 8.61, "c": 5.785}, "sites": [["Pd", "2a", 0, 0, 0], ["Pd", "8c", 0.0955, 0.255, 0.7346], ["Au", "2a", 0, 0, 0.4845], ["Bi", "8c", 0.0698, 0.3048, 0.2256]]}}, "values": {"formation_energy_eV_per_atom": -0.167, "energy_above_hull_meV_per_atom": 98, "cohesive_energy_eV_per_atom": 3.47, "band_gap_eV": 0.0, "states_at_fermi_level_per_eV_per_atom": 0.41, "unenhanced_sommerfeld_coefficient_mJ_per_K2_per_mol_of_atoms": 0.97, "density_g_per_cm3": 12.42, "volume_Å3_per_atom": 20.93, "magnetic_order": "none", "formation_energy_with_spin_orbit_eV_per_atom": -0.121, "band_gap_with_spin_orbit_eV": 0.0, "states_at_fermi_level_with_spin_orbit_per_eV_per_atom": 0.4, "dimensions_of_bonding": 3, "is_polar": true, "nearest_neighbours_Å": {"Pd–Au": 2.73, "Pd–Pd": 2.78, "Pd–Bi": 2.84}, "neighbours": {"Pd1": "4 Pd at 2.78 Å, 2 Au at 2.79 and 2.94 Å and 4 Bi at 2.97 Å", "Pd2": "1 Au at 2.73 Å, 3 Pd (1 at 2.78 and 2 at 3.29 Å) and 5 Bi at 2.84 to 2.95 Å", "Au": "6 Pd (4 at 2.73, 1 at 2.79 and 1 at 2.94 Å) and 4 Bi at 3.06 Å", "Bi": "6 Pd at 2.84 to 2.97 Å and 1 Au at 3.06 Å"}, "shortest_distances_of_other_pairs_Å": {"Bi–Bi": 3.57}, "lowest_mixture_of_other_formulas": [{"formula": "PdBi", "space_group": "P6_3/mmc", "share_of_atoms": 0.717, "formation_energy_eV_per_atom": -0.298, "structure_is_from": "the Materials Project"}, {"formula": "Pd5Bi2", "space_group": "C2/m", "share_of_atoms": 0.146, "formation_energy_eV_per_atom": -0.256, "structure_is_from": "the Materials Project"}, {"formula": "Pd3Au8", "space_group": "C2/m", "share_of_atoms": 0.138, "formation_energy_eV_per_atom": -0.099, "structure_is_from": "Alexandria"}], "energy_above_that_mixture_meV_per_atom": 98}, "notes_on_the_results": {"notes": ["In a separate calculation of its elastic constants at 0 K, a strain lowered the structure's energy, so it came out mechanically unstable. These values are for it undistorted.", "No lower state came from starting with parallel spins."]}, "run_times": {"relaxation_and_ground_state": ["The learned potential PET-MAD, first guess at the structure, which DFT may not use (10 atoms): 10 s on 4 vCPUs (Intel Xeon).", "r²SCAN single point, 5 runs (10 atoms): from 17 s (160 k-points, light settings) to 42 s (384 k-points) on 4 vCPUs (Intel Xeon), summing to 2.3 min.", "r²SCAN relaxation, 2 runs (10 atoms): 9 s (180 k-points, 5 steps) and 28 s (384 k-points, 4 steps) on 16 vCPUs.", "r²SCAN single point with band energies (10 atoms, 256 k-points, bands at 191 k-points): 13 s on 16 vCPUs (AMD EPYC).", "r²SCAN single point with density of states (10 atoms, 5×5×5 k-mesh, 10×10×10 k-mesh for the density of states): 10 s on 16 vCPUs (AMD EPYC).", "r²SCAN+SOC single point with density of states (10 atoms, 5×5×5 k-mesh, 10×10×10 k-mesh for the density of states): 82 s on 16 vCPUs (Intel Xeon).", "Together these used 48 vCPU-minutes."]}}